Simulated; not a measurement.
{"formula": "Ca3GaSi3", "space_group": "Imm2", "property": "electric field gradients and quadrupole couplings", "method": {"name": "r²SCAN", "program": "dft", "known_error": "In our tests on 74 crystals, 83 quadrupole couplings of various elements lay typically 10% from the measured ones, and within 25% four times in five, though small ones can be far off."}, "notes": ["The gradients are for atoms at rest. Vzz is the tensor's principal value of largest size. A coupling is the size of eQVzz/h, for the isotope's tabulated quadrupole moment Q (Stone, IAEA, INDC(NDS)-0833, 2021). A site's number counts its element's sites in the structure's order."], "caution": "Some of these results are doubtful; see the notes after them.", "structure": {"cell": {"a": 3.975, "b": 4.49, "c": 17.943}, "sites": [["Ca", "2a", 0, 0, 0], ["Ca", "2a", 0, 0, 0.3681], ["Ca", "2b", 0, 0.5, 0.6802], ["Ga", "2b", 0, 0.5, 0.2499], ["Si", "2a", 0, 0, 0.5405], ["Si", "2a", 0, 0, 0.8259], ["Si", "2b", 0, 0.5, 0.1161]], "relaxed_in": "r²SCAN", "starting_structure": "a calculated one from the Alexandria database"}, "values": {"sites": {"Ca1": {"Vzz_1e21_V_per_m2": 0.42, "asymmetry": 0.76, "isotope": "43Ca", "quadrupole_coupling_size_MHz": 0.411, "highest_NQR_line_MHz": 0.083}, "Ca2": {"Vzz_1e21_V_per_m2": -0.54, "asymmetry": 0.41, "isotope": "43Ca", "quadrupole_coupling_size_MHz": 0.536, "highest_NQR_line_MHz": 0.113}, "Ca3": {"Vzz_1e21_V_per_m2": -1.06, "asymmetry": 0.08, "isotope": "43Ca", "quadrupole_coupling_size_MHz": 1.05, "highest_NQR_line_MHz": 0.225}, "Ga": {"Vzz_1e21_V_per_m2": 2.96, "asymmetry": 0.57, "Vzz_axis": "along b", "isotope": "69Ga", "quadrupole_coupling_size_MHz": 12.2, "highest_NQR_line_MHz": 6.44}, "Si1": {"Vzz_1e21_V_per_m2": -2.76, "asymmetry": 0.89}, "Si2": {"Vzz_1e21_V_per_m2": -1.44, "asymmetry": 0.0}, "Si3": {"Vzz_1e21_V_per_m2": -2.28, "asymmetry": 0.77}}}, "ground_state": {"method": "r²SCAN", "program": "dft", "energy_above_hull_meV_per_atom": 15, "magnetic_order": "none"}, "notes_on_the_results": {"notes": ["By Löwdin's projections, Ga's p orbital along the axis of Vzz holds 0.93 electrons, and the two across it 0.78 each on average. These counts move charge from anions to cations, so they compare only between sites with like neighbours, and to about 0.03 electron. In our tests an imbalance of under 0.2 electron followed the gradient poorly.", "At Ca1, Ca2, Ca3, Si1, Si2 and Si3, a coarser mesh of k-points may change the gradient by up to a quarter, or by 0.04 × 10²¹ V/m² where it is small.", "Where the asymmetry is near 1, Vzz's sign and axis say little."]}, "run_times": {"this_property": ["r²SCAN single point with electric field gradients, 2 runs (7 atoms): 11 s (1,296 k-points) and 20 s (2,700 k-points) on 16 vCPUs (AMD EPYC).", "r²SCAN single point (7 atoms, 640 k-points): 29 s on 4 vCPUs (AMD EPYC).", "Together these used 10 vCPU-minutes."]}}